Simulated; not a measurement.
{"formula": "NiAu2Zn2", "space_group": "C2/m", "property": "electric field gradients and quadrupole couplings", "method": {"name": "r²SCAN", "program": "our DFT code", "known_error": "These runs use's own PAW data, which differ from the ground state's."}, "notes": ["The gradients are for atoms at rest. Vzz is the tensor's principal value of largest size. A coupling is the size of eQVzz/h, for the isotope's tabulated quadrupole moment Q (Stone, IAEA, INDC(NDS)-0833, 2021).", "Spin–orbit coupling is left out, which can move the gradients at and beside Au. In our tests it moved some heavy elements' by next to nothing, and Bi's in Bi₂Se₃ by over half."], "caution": "Some of these results are doubtful; see the notes after them.", "values": {"sites": {"Ni": {"Vzz_1e21_V_per_m2": 3.13, "asymmetry": 0.72, "isotope": "61Ni", "quadrupole_coupling_size_MHz": 12.3, "highest_NQR_line_MHz": 6.65}, "Au": {"Vzz_1e21_V_per_m2": -6.32, "asymmetry": 0.18, "Vzz_axis": "at 42° to its shortest bond (to Zn)", "isotope": "197Au", "quadrupole_coupling_size_MHz": 83.6, "highest_NQR_line_MHz": 42.0}, "Zn": {"Vzz_1e21_V_per_m2": -1.85, "asymmetry": 0.41, "isotope": "67Zn", "quadrupole_coupling_size_MHz": 5.46, "highest_NQR_line_MHz": 1.59}}}, "structure": {"cell": {"a": 9.078, "b": 3.774, "c": 6.03, "beta": 135.15}, "sites": [["Ni", "2a", 0, 0, 0], ["Au", "4i", 0.2132, 0, 0.791], ["Zn", "4i", 0.4099, 0, 0.6201]], "relaxed_in": "r²SCAN", "starting_structure": "a calculated one from the Alexandria database"}, "ground_state": {"method": "r²SCAN", "program": "our DFT code", "energy_above_hull_meV_per_atom": 65, "magnetic_order": "none"}, "notes_on_the_results": {"notes": ["By Löwdin's projections in our DFT code, Au's d orbitals hold 9.76 electrons, and dxy + dx²−y² − (dxz + dyz)/2 − dz² is 0.00, with z along the axis of Vzz. These counts move charge from anions to cations, so they compare only between sites with like neighbours, and to about 0.03 electron. A positive imbalance makes Vzz more positive, but uneven p orbitals, which aren't counted, often outweigh it.", "The gradient at Au is less sure than the known error says. Those of linear gold(I) were 11 to 38% too small, and those of square-planar gold(III) up to 1.9 mm/s off, most of all where the measured one is near zero.", "The gradient at Ni is less sure than the known error says. In our repeats of gradients over 0.3 × 10²¹ V/m² that passed our other checks, our DFT code's and VASP's sizes differed by over a quarter at 17 of 48 sites of Ni, against 4% of the sites of most other elements.", "At Ni and Zn, a coarser mesh of k-points may change the gradient by up to a quarter, or by 0.04 × 10²¹ V/m² where it is small.", "The remaining notes are on the crystal's structure and ground state.", "The crystal's relaxation moved far from the starting structure."]}, "run_times": {"this_property": ["Our DFT code, r²SCAN single point with electric field gradients (5 atoms, 5,400 k-points): 67 s on 4 vCPUs (Intel Xeon).", "Our DFT code, r²SCAN single point with electric field gradients on a coarser k-mesh as a check (5 atoms, 2,640 k-points): 58 s on 4 vCPUs (Intel Xeon).", "Our DFT code, r²SCAN single point (5 atoms, 1,215 k-points): 32 s on 4 vCPUs (AMD EPYC).", "Together these used 10 vCPU-minutes."]}}